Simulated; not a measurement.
{"formula": "Ca2CuZn4Si3", "space_group": "P-4m2", "property": "electric field gradients and quadrupole couplings", "method": {"name": "r²SCAN", "program": "dft", "known_error": "In our tests on 74 crystals, 83 quadrupole couplings of various elements lay typically 10% from the measured ones, and within 25% four times in five, though small ones can be far off."}, "notes": ["The gradients are for atoms at rest. Vzz is the tensor's principal value of largest size. A coupling is the size of eQVzz/h, for the isotope's tabulated quadrupole moment Q (Stone, IAEA, INDC(NDS)-0833, 2021). A site's number counts its element's sites in the structure's order."], "caution": "Some of these results are doubtful; see the notes after them.", "structure": {"cell": {"a": 4.047, "c": 10.62}, "sites": [["Ca", "2g", 0, 0.5, 0.2481], ["Cu", "1a", 0, 0, 0], ["Zn", "1c", 0.5, 0.5, 0.5], ["Zn", "1d", 0, 0, 0.5], ["Zn", "2g", 0, 0.5, 0.8662], ["Si", "1b", 0.5, 0.5, 0], ["Si", "2g", 0, 0.5, 0.6392]], "relaxed_in": "r²SCAN", "starting_structure": "a calculated one from the Alexandria database"}, "values": {"sites": {"Ca": {"Vzz_1e21_V_per_m2": -1.25, "asymmetry": 0.84, "isotope": "43Ca", "quadrupole_coupling_size_MHz": 1.23, "highest_NQR_line_MHz": 0.244}, "Cu": {"Vzz_1e21_V_per_m2": -1.75, "asymmetry": 0.0, "Vzz_axis": "along c", "isotope": "63Cu", "quadrupole_coupling_size_MHz": 9.33, "highest_NQR_line_MHz": 4.67}, "Zn1": {"Vzz_1e21_V_per_m2": -2.25, "asymmetry": 0.0, "isotope": "67Zn", "quadrupole_coupling_size_MHz": 6.63, "highest_NQR_line_MHz": 1.99}, "Zn2": {"Vzz_1e21_V_per_m2": -2.52, "asymmetry": 0.0, "isotope": "67Zn", "quadrupole_coupling_size_MHz": 7.44, "highest_NQR_line_MHz": 2.23}, "Zn3": {"Vzz_1e21_V_per_m2": -2.03, "asymmetry": 0.06, "isotope": "67Zn", "quadrupole_coupling_size_MHz": 5.98, "highest_NQR_line_MHz": 1.79}, "Si1": {"Vzz_1e21_V_per_m2": -2.71, "asymmetry": 0.0}, "Si2": {"Vzz_1e21_V_per_m2": 0.29, "asymmetry": 0.83}}}, "ground_state": {"method": "r²SCAN", "program": "dft", "energy_above_hull_meV_per_atom": 61, "magnetic_order": "none"}, "notes_on_the_results": {"notes": ["At Cu, a coarser mesh of k-points changes the gradient by 8%.", "By Löwdin's projections, Cu's d orbitals hold 9.77 electrons, and dxy + dx²−y² − (dxz + dyz)/2 − dz² is 0.00, with z along the axis of Vzz. These counts move charge from anions to cations, so they compare only between sites with like neighbours, and to about 0.03 electron. A positive imbalance makes Vzz more positive, but uneven p orbitals, which aren't counted, often outweigh it.", "At Ca, Zn1, Zn2, Zn3, Si1 and Si2, a coarser mesh of k-points may change the gradient by up to a quarter, or by 0.04 × 10²¹ V/m² where it is small.", "Where the asymmetry is near 1, Vzz's sign and axis say little."]}, "run_times": {"this_property": ["r²SCAN single point with electric field gradients (10 atoms, 2,250 k-points): 23 s on 16 vCPUs (AMD EPYC).", "r²SCAN single point with electric field gradients (10 atoms, 1,024 k-points): 42 s on 4 vCPUs (AMD EPYC).", "r²SCAN single point (10 atoms, 486 k-points): 32 s on 4 vCPUs (AMD EPYC).", "Together these used 11 vCPU-minutes."]}}